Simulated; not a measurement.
{"material": "amorphous SiO₂/largely crystalline HfO₂ with an oxide layer of 75% Nb and 25% Dy", "family": "dipole layers between amorphous silica and largely crystalline hafnia", "design": {"dopant": "Dy", "codopant": "Nb", "share": 75}, "added_cations_1e14_per_cm2": {"Dy": 1.81, "Nb": 5.44}, "method": "Learned potentials made this structure. NEP89 quenched the two films, and PET-MAD relaxed them, and then, with every mass set to 25 u, melted the middle of the stack at 5000 K, held it at 3200 K for 4.5 ps, cooled it to 1400 K in 9 ps and then to 100 K, and relaxed it. r²SCAN in our DFT code at 500 eV (PAW, Γ point, dipole correction) then relaxed it for up to 12 steps, towards 0.12 eV/Å. Atoms tagged 0 stayed where the potentials put them, and those tagged 2 moved as one body. The undoped stacks' and crystalline oxides' values were calculated beforehand in our DFT code, with the same PAW files. A threshold shift is the vacuum step of a blank, which is the same stack with a layer of HfO₂, less this stack's. The learned potential is poor for open 4f shells, so it melted Y in place of Dy, and only the DFT relaxation tells the two apart. There Dy is trivalent, with its 4f electrons held in the core, so their levels are left out of the gap.", "check_against_measurements": "This method missed its check: for six elements, differences between mean shifts were 0.32 V off, where 0.25 was allowed and predicting no change gives 0.44. That supports a large change's direction, and not its size. The other quantities are unchecked. Measured with Dy alone, in other stacks: about −0.25 V from a 1 nm cap, of which an unknown share reached the interface (Van Elshocht et al., Journal of Vacuum Science and Technology B 27, 209, 2009). No measured shift was compared for Nb.", "limits": "There is no silicon channel, gate metal or fixed charge, and the layer was put at the interface by hand. The potentials have no explicit long-range electrostatics. PET-MAD's energies favour large dipoles more than r²SCAN's do, so it probably exaggerates differences between layers. The slab's free faces can set its gap. The melt's height is fixed by an assumed volume for each oxide, which the added thickness mostly repeats.", "note": "This is one small glass. Its step scatters from glass to glass by 0.6 to 1.2 V, depending on the layer, so only the mean of many is a prediction. A state's shares are as our DFT code divides it among the atoms, and another division would give other shares.", "caution": "Some of these results are doubtful; see the notes after them.", "zero_of_the_shifts": "The blank only adds HfO₂ to HfO₂, which should shift nothing, yet its vacuum step lies 0.26 ± 0.05 V from that of the stack with no layer, for an unknown cause. So the zero of these shifts is unsure by about that much, and those from the blank were mostly more negative than the measured ones. This layer's mean shift is negative from the blank and positive from the stack with no layer, so the calculation doesn't show which way it moves a threshold.", "threshold_shift_of_all_cells_V": {"mean": -0.151, "standard_error": 0.07, "cells": 128, "mean_from_the_stack_with_no_layer": 0.113}, "r2SCAN": {"vacuum_step_hafnia_less_silica_eV": -0.26, "slab_gap_eV": 3.394, "highest_filled_state_shares": {"Si": 0.0, "O": 0.94, "Hf": 0.05, "Nb": 0.0, "Dy": 0.0}, "lowest_empty_state_shares": {"Si": 0.01, "O": 0.33, "Hf": 0.04, "Nb": 0.61, "Dy": 0.01}, "threshold_shift_V": -0.136, "largest_force_left_eV_per_angstrom": 0.077, "dopants": {"Dy": {"effective_coordination_number": 6.42, "oxygen_bond_angstrom": 2.315, "share_of_its_oxygens_on_Si": 0.08, "share_of_its_oxygens_on_Hf": 0.77}, "Nb": {"effective_coordination_number": 5.01, "oxygen_bond_angstrom": 1.937, "share_of_its_oxygens_on_Si": 0.29, "share_of_its_oxygens_on_Hf": 0.61}}, "Si_O_Si_bridges": 42, "oxygens_on_one_Si": 12, "O_O_bonds": 0}, "structure_from_the_learned_potentials": {"cell_angstrom": [10.5, 10.5, 31.0], "elements": "Si O O Si Si Si Si O O Si Si O Si O O O O O O Si O O Si O O O O Si O Si O Si O O O O O O Si O O O Si O Si O Si Si O Si O Si Si O O Si O O O O O O O Si O Si O O O O O O O O O O Hf O O O O O O Hf Hf O Hf Hf Hf Hf O Hf O O Hf Hf Hf O O O O O O Hf Hf O O O O O O O Hf O O Hf O O O O O Hf O Hf O O O O O O O Hf O Hf O Hf Hf O O O Hf O Hf Hf O O Nb Nb O Nb O Dy O O O O O Nb O O Dy O Nb Nb O O O O O O", "tags": "11100111110010101000110110011010100010101011100001110010100110110111010111121121121111111211121121112122112111212211122121112212122112112111221111111111111111111111111111", "positions_angstrom": [[9.813, 2.1, 16.738], [4.908, 4.625, 10.874], [3.689, 7.832, 11.661], [3.596, 3.694, 6.862], [5.059, 10.08, 8.682], [0.145, 4.419, 10.326], [0.726, 6.407, 14.198], [2.316, 9.608, 13.685], [8.546, 1.786, 15.738], [1.055, 0.083, 13.28], [6.963, 6.134, 8.45], [6.933, 4.547, 8.74], [10.359, 9.063, 10.984], [4.485, 0.013, 5.472], [8.288, 4.602, 15.172], [4.47, 0.942, 7.986], [2.171, 3.255, 13.777], [0.477, 1.61, 8.129], [4.698, 9.013, 7.534], [1.615, 8.083, 7.321], [4.926, 2.586, 12.725], [10.366, 5.854, 9.595], [4.222, 6.594, 6.815], [1.742, 6.594, 12.931], [9.184, 3.766, 10.226], [10.227, 4.294, 7.472], [6.672, 10.283, 8.849], [4.774, 9.016, 11.521], [7.123, 0.912, 13.533], [5.058, 1.201, 6.469], [9.748, 6.249, 13.615], [3.952, 9.093, 6.071], [10.24, 10.359, 9.99], [4.401, 7.62, 5.534], [2.312, 8.982, 6.112], [0.42, 6.954, 7.249], [0.671, 7.551, 15.393], [8.428, 6.353, 7.747], [3.505, 4.297, 10.064], [5.656, 6.439, 7.558], [1.147, 8.035, 10.788], [4.059, 3.789, 8.41], [1.824, 2.923, 12.23], [2.966, 3.099, 11.093], [7.705, 3.43, 9.667], [4.502, 2.638, 6.018], [7.608, 0.792, 7.95], [0.862, 3.185, 7.946], [8.03, 2.126, 8.821], [7.491, 7.629, 11.032], [0.0, 9.655, 12.485], [2.294, 7.033, 11.44], [9.959, 5.845, 7.988], [2.048, 3.235, 6.846], [8.909, 8.372, 10.858], [10.395, 0.1, 8.383], [6.852, 7.21, 9.619], [1.39, 3.783, 9.373], [3.802, 5.15, 6.214], [1.403, 1.351, 12.32], [4.588, 10.243, 12.588], [8.996, 0.065, 7.521], [1.242, 5.214, 15.205], [5.784, 3.727, 11.905], [0.916, 9.347, 8.122], [1.766, 3.666, 15.287], [6.84, 2.976, 10.945], [4.441, 9.703, 10.092], [6.688, 1.162, 6.634], [2.644, 5.717, 10.48], [2.917, 7.122, 7.73], [7.776, 6.281, 11.835], [1.242, 0.876, 21.315], [1.63, 3.578, 20.884], [9.384, 3.169, 20.575], [6.832, 0.415, 25.528], [5.348, 6.793, 15.896], [0.968, 1.979, 18.977], [8.762, 6.192, 23.888], [0.135, 8.732, 18.031], [3.746, 0.178, 21.403], [10.026, 4.151, 23.147], [4.826, 8.684, 16.893], [7.175, 3.412, 16.275], [0.129, 9.471, 16.062], [5.565, 4.762, 16.289], [3.828, 9.193, 20.063], [6.025, 6.052, 20.616], [0.149, 2.53, 22.066], [5.36, 5.992, 24.398], [9.177, 7.614, 21.716], [5.754, 2.445, 22.43], [2.606, 7.769, 19.039], [3.673, 9.583, 24.356], [7.217, 10.279, 20.742], [10.364, 6.097, 22.65], [7.699, 7.77, 23.182], [4.039, 2.682, 21.362], [5.298, 5.052, 18.882], [2.249, 9.058, 16.445], [6.745, 4.993, 25.372], [2.579, 10.46, 19.06], [0.465, 7.693, 23.652], [5.592, 10.034, 24.338], [2.339, 6.454, 20.514], [6.657, 8.629, 21.66], [7.506, 2.858, 23.438], [6.255, 6.299, 22.628], [9.101, 3.215, 17.742], [3.14, 7.998, 21.682], [2.084, 2.655, 23.273], [0.503, 8.763, 20.555], [2.837, 0.727, 23.1], [6.158, 8.062, 24.508], [6.812, 6.948, 14.484], [9.53, 7.366, 19.575], [3.947, 5.508, 21.035], [6.478, 0.447, 22.72], [4.718, 4.279, 23.374], [6.561, 2.724, 18.079], [3.606, 6.723, 24.9], [3.056, 4.15, 22.421], [0.331, 5.956, 20.631], [0.394, 10.475, 19.328], [8.641, 9.449, 23.799], [9.985, 0.983, 23.243], [5.304, 7.719, 19.508], [8.997, 2.579, 25.477], [6.939, 10.341, 17.161], [1.933, 5.818, 22.865], [4.553, 1.469, 23.924], [7.549, 3.411, 19.744], [10.486, 6.216, 18.119], [8.274, 1.108, 24.358], [2.341, 5.2, 18.677], [10.313, 9.53, 22.44], [8.399, 4.234, 24.573], [7.963, 5.83, 19.8], [9.229, 0.103, 20.723], [6.836, 1.778, 20.666], [2.556, 7.851, 23.656], [1.551, 9.782, 23.404], [2.73, 1.826, 20.038], [1.681, 7.047, 17.36], [6.516, 4.451, 13.136], [0.563, 2.843, 16.032], [3.56, 9.29, 15.1], [3.997, 4.519, 17.72], [3.813, 2.659, 18.522], [6.388, 8.62, 18.108], [3.899, 0.724, 15.249], [5.044, 1.14, 17.431], [8.781, 9.238, 15.316], [5.844, 9.741, 14.844], [4.138, 7.644, 14.51], [6.931, 7.153, 17.178], [0.644, 4.006, 11.814], [7.48, 0.038, 15.276], [6.41, 4.125, 21.177], [7.973, 8.769, 19.257], [0.313, 4.111, 19.059], [3.044, 3.571, 16.232], [5.259, 1.078, 13.766], [7.88, 5.729, 13.697], [5.518, 10.238, 19.33], [0.454, 0.427, 14.733], [6.001, 1.958, 15.552], [3.507, 6.249, 16.764], [10.13, 0.599, 17.357], [6.315, 8.547, 11.694]]}, "structure_after_r2SCAN": {"cell_angstrom": [10.5, 10.5, 31.0], "elements": "Si O O Si Si Si Si O O Si Si O Si O O O O O O Si O O Si O O O O Si O Si O Si O O O O O O Si O O O Si O Si O Si Si O Si O Si Si O O Si O O O O O O O Si O Si O O O O O O O O O O Hf O O O O O O Hf Hf O Hf Hf Hf Hf O Hf O O Hf Hf Hf O O O O O O Hf Hf O O O O O O O Hf O O Hf O O O O O Hf O Hf O O O O O O O Hf O Hf O Hf Hf O O O Hf O Hf Hf O O Nb Nb O Nb O Dy O O O O O Nb O O Dy O Nb Nb O O O O O O", "tags": "11100111110010101000110110011010100010101011100001110010100110110111010111121121121111111211121121112122112111212211122121112212122112112111221111111111111111111111111111", "positions_angstrom": [[9.984, 2.253, 16.65], [4.977, 4.71, 10.857], [3.793, 7.843, 11.61], [3.596, 3.694, 6.862], [5.059, 10.08, 8.682], [0.165, 4.438, 10.309], [0.849, 6.512, 14.124], [2.421, 9.711, 13.591], [8.74, 1.942, 15.62], [1.152, 0.167, 13.199], [6.963, 6.134, 8.45], [6.933, 4.547, 8.74], [10.421, 9.085, 10.973], [4.485, 0.013, 5.472], [8.508, 4.704, 15.059], [4.47, 0.942, 7.986], [2.282, 3.321, 13.698], [0.477, 1.61, 8.129], [4.698, 9.013, 7.534], [1.615, 8.083, 7.321], [4.971, 2.657, 12.664], [10.385, 5.874, 9.587], [4.222, 6.594, 6.815], [1.877, 6.643, 12.87], [9.21, 3.778, 10.208], [10.227, 4.294, 7.472], [6.672, 10.283, 8.849], [4.865, 9.036, 11.517], [7.297, 1.072, 13.407], [5.058, 1.201, 6.469], [9.882, 6.385, 13.505], [3.952, 9.093, 6.071], [10.261, 10.38, 9.986], [4.401, 7.62, 5.534], [2.312, 8.982, 6.112], [0.42, 6.954, 7.249], [0.825, 7.676, 15.29], [8.428, 6.353, 7.747], [3.587, 4.355, 10.035], [5.656, 6.439, 7.558], [1.226, 8.083, 10.75], [4.059, 3.789, 8.41], [1.892, 2.988, 12.169], [3.032, 3.166, 11.036], [7.73, 3.44, 9.659], [4.502, 2.638, 6.018], [7.608, 0.792, 7.95], [0.862, 3.185, 7.946], [8.03, 2.126, 8.821], [7.561, 7.633, 10.985], [0.08, 9.707, 12.46], [2.386, 7.077, 11.375], [9.959, 5.845, 7.988], [2.048, 3.235, 6.846], [8.984, 8.371, 10.85], [10.395, 0.1, 8.383], [6.878, 7.251, 9.581], [1.39, 3.783, 9.373], [3.802, 5.15, 6.214], [1.477, 1.417, 12.217], [4.712, 10.245, 12.609], [8.996, 0.065, 7.521], [1.383, 5.324, 15.122], [5.85, 3.817, 11.899], [0.916, 9.347, 8.122], [1.938, 3.788, 15.2], [6.882, 3.021, 10.951], [4.474, 9.746, 10.112], [6.688, 1.162, 6.634], [2.713, 5.767, 10.4], [2.917, 7.122, 7.73], [7.863, 6.236, 11.708], [1.458, 1.096, 21.176], [1.843, 3.792, 20.733], [9.582, 3.379, 20.444], [7.047, 0.624, 25.383], [5.549, 6.956, 15.765], [1.166, 2.17, 18.833], [8.976, 6.4, 23.742], [0.316, 8.904, 17.936], [3.965, 0.364, 21.267], [10.241, 4.36, 23.001], [5.003, 8.89, 16.762], [7.319, 3.538, 16.115], [0.3, 9.598, 15.979], [5.743, 4.924, 16.145], [4.018, 9.383, 19.936], [6.227, 6.24, 20.482], [0.36, 2.741, 21.933], [5.574, 6.2, 24.252], [9.383, 7.809, 21.568], [5.969, 2.654, 22.28], [2.806, 7.947, 18.908], [3.887, 9.792, 24.21], [7.424, 10.474, 20.602], [10.575, 6.304, 22.514], [7.913, 7.978, 23.036], [4.237, 2.869, 21.236], [5.515, 5.221, 18.736], [2.417, 9.182, 16.322], [6.959, 5.202, 25.226], [2.784, 10.658, 18.933], [0.679, 7.901, 23.506], [5.807, 10.243, 24.192], [2.545, 6.633, 20.378], [6.851, 8.842, 21.528], [7.72, 3.067, 23.293], [6.482, 6.494, 22.48], [9.276, 3.364, 17.651], [3.362, 8.179, 21.54], [2.298, 2.863, 23.127], [0.744, 8.964, 20.444], [3.051, 0.935, 22.955], [6.372, 8.271, 24.362], [7.01, 7.068, 14.354], [9.733, 7.555, 19.44], [4.163, 5.697, 20.886], [6.692, 0.656, 22.575], [4.932, 4.487, 23.229], [6.724, 2.882, 17.914], [3.82, 6.932, 24.754], [3.267, 4.355, 22.296], [0.535, 6.146, 20.489], [0.607, 10.669, 19.208], [8.855, 9.658, 23.654], [10.199, 1.192, 23.098], [5.5, 7.903, 19.373], [9.211, 2.787, 25.332], [7.154, 10.523, 17.042], [2.147, 6.026, 22.72], [4.767, 1.678, 23.779], [7.747, 3.591, 19.583], [10.692, 6.388, 17.99], [8.489, 1.316, 24.213], [2.557, 5.368, 18.538], [10.528, 9.731, 22.314], [8.613, 4.443, 24.427], [8.168, 6.032, 19.659], [9.438, 0.284, 20.589], [7.058, 1.971, 20.512], [2.77, 8.059, 23.51], [1.765, 9.99, 23.258], [2.93, 2.043, 19.895], [1.895, 7.197, 17.234], [6.597, 4.513, 13.14], [0.759, 2.975, 15.976], [3.719, 9.417, 14.97], [4.203, 4.679, 17.582], [4.027, 2.823, 18.381], [6.577, 8.798, 17.979], [4.105, 0.821, 15.151], [5.202, 1.262, 17.289], [8.962, 9.342, 15.226], [6.103, 9.852, 14.739], [4.34, 7.797, 14.375], [7.106, 7.323, 17.052], [0.691, 4.062, 11.794], [7.703, 0.175, 15.174], [6.616, 4.316, 21.016], [8.167, 8.954, 19.114], [0.5, 4.299, 18.93], [3.254, 3.723, 16.093], [5.456, 1.168, 13.664], [8.034, 5.801, 13.6], [5.72, 10.417, 19.186], [0.59, 0.564, 14.654], [6.178, 2.067, 15.42], [3.716, 6.416, 16.634], [10.295, 0.752, 17.262], [6.404, 8.555, 11.669]]}, "notes_on_the_results": {"known_limit": "Where our DFT code holds a lanthanide's 4f shell in the core, it uses pslibrary's PAW files with an added f projector. That projector was set by agreement with VASP, so a repeat in VASP isn't wholly independent. "}, "run_times": ["melt and quench of 2 cells with the learned potential PET-MAD, 64 runs (170 atoms): 2,602 to 6,623 s each on 4 vCPUs (AMD EPYC, Intel Xeon).", "r²SCAN relaxation in our DFT code, 128 runs (170 atoms): 112 to 731 s each on 16 vCPUs (AMD EPYC, Intel Xeon).", "HSE06 single point in our DFT code, 4 runs (170 atoms): 587 to 910 s each on 16 vCPUs (AMD EPYC, Intel Xeon)."]}